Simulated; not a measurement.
{"formula": "SrPdGa11", "space_group": "C2/m", "property": "optical response and colour of a metal", "method": {"name": "r²SCAN", "program": "dft", "known_error": "In our tests on 21 metals, its reflectance near 633 nm missed the measured one by 4 percentage points in the median, but by 19 to 28 in copper, TiN and AuAl₂, and in an earlier test by 38 in VN."}, "notes": ["The spectrum is that of independent particles, without local fields or spin–orbit coupling. The free electrons' damping isn't calculated, but taken as 0.1 eV. The transitions between bands are smeared by 0.1 eV, and their lifetimes, which would smooth peaks and dips, are left out.", "A reflectance is a flat surface's at normal incidence, and the colour is that of its mirror reflection in daylight. They and ε are means over polarisations. The film is free-standing and has that mean ε, and the sunlight is AM1.5G. The sphere is far smaller than the wavelength, and a value for a range is a mean over photon energy.", "The lowest plasmon is taken as the first energy at which ε₁ rises through zero with an ε₂ under 2, or under 5 if that zero is sharp. The strongest peak of energy loss can lie far higher. Over 8 eV ε₁ often grazes zero, so the plasmon can be many eV wide, and another zero could have counted. Its energy hasn't been tested against measurement."], "structure": {"cell": {"a": 5.198, "b": 12.309, "c": 8.132, "beta": 110.24}, "sites": [["Sr", "2a", 0, 0, 0], ["Pd", "2c", 0, 0, 0.5], ["Ga", "2d", 0, 0.5, 0.5], ["Ga", "4e", 0.25, 0.25, 0], ["Ga", "8j", 0.1137, 0.3869, 0.2411], ["Ga", "8j", 0.1677, 0.176, 0.3678]], "relaxed_in": "r²SCAN", "starting_structure": "a calculated one from the Alexandria database"}, "values": {"unscreened_plasma_energy_of_free_electrons_eV": 5.75, "least_unscreened_plasma_energy_over_polarisations_eV": 5.01, "polarisation_of_plasmon_and_onset": "in the direction in which the crystal conducts best", "lowest_plasmon_eV": 13.43, "interband_onset_eV": null, "reflectance_percent": {"450 nm": 77, "550 nm": 77, "633 nm": 78, "650 nm": 78}, "permittivity_at_633_nm": {"ε1": -28, "ε2": 34}, "interband_ε2": {"0.5 eV": 146, "0.75 eV": 105, "1 eV": 79, "1.25 eV": 67, "1.5 eV": 53, "2 eV": 33, "3 eV": 14, "5 eV": 3.8}, "plasmonic_quality_−ε1/ε2_at_633_nm": 0.82, "colour_CIELAB": {"L*": 90, "a*": 0, "b*": 0, "C*": 0}, "sunlight_absorbed_by_an_opaque_piece_percent": 22, "daylight_through_a_10_nm_film_percent": 11, "width_of_hyperbolic_range_eV": 0.0, "absorption_of_a_small_sphere_in_water_um2_per_um3": {"400 to 700 nm": 6.9, "700 to 1350 nm": 2.0}, "mean_interband_ε2_from_800_to_2500_nm": 85}, "ground_state": {"method": "r²SCAN", "program": "dft", "energy_above_hull_meV_per_atom": 132, "magnetic_order": "none"}, "notes_on_the_results": {"notes": ["The free electrons' plasma energy is 5.75 eV (6.4 at 33° from a, 5.8 at 53° from c and 5.0 along b). The plasmon is given for light polarised in the direction in which the crystal conducts best. With the transitions between bands, the lowest plasmon lies at 13.43 eV, where that polarisation's ε₁ rises through zero and ε₂, with the free electrons' part, is 0.25.", "For light polarised in the direction in which the crystal conducts best, the ε₂ of the transitions between bands is already over 1 at 0.3 eV, the lowest energy that is looked at, so no onset is given. A clear window, in which it stays under 1 just above the plasmon, is looked for only where the plasmon lies under 5 eV.", "At 633 nm, by axis, ε is −37 + 30i at 8° from c, −30 + 37i nearly perpendicular to the bc plane and −18 + 37i along b. Depending on the polarisation, the reflectance runs from 72 to 83%, a contrast of 10 points by the unrounded values.", "The absorption of a small sphere of it in water has no strong, clear peak between 0.5 and 5 eV, but rises to 77 μm² per μm³ by 5 eV. The sphere's plasmon needs ε₁ near −3.5 and a small ε₂."]}, "run_times": {"this_property": ["r²SCAN single point with independent-particle optics (13 atoms, 300 k-points, 169 bands, k·p interpolation between the k-points): 79 s on 16 vCPUs (Intel Xeon)."]}}